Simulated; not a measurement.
{"formula": "Nb2Co12P7", "space_group": "P-6", "property": "relaxed structure and formation energy", "method": {"name": "r²SCAN", "program": "dft", "known_error": "On magnetic metals in our tests, it missed measured formation enthalpies by 0.08 eV per atom and volumes by 2% on average. Its competing phases and elements may have used one too. Put on one zero, their energies agreed within 0.13 meV per atom in nine of ten, but about one magnetic run in fifty ended in another state."}, "notes": ["A learned potential took the relaxation's first steps, and DFT finished it. No distortion of lower symmetry was looked for, except any that an order of spins or orbitals brings, so the crystal may be unstable against one.", "The hull is built from a list of measured and predicted phases of these elements, in the same method. Most of those were relaxed by a learned potential and then loosely by DFT, which in a few left the potential's cell as it was.", "In our tests the cohesive energies of 22 transition metals missed by 0.4 eV per atom on average, and a compound carries its elements' errors in proportion.", "The states at the Fermi level are averaged over about 0.1 eV.", "A label such as Nb1 counts that element's sites, in the structure's order.", "Our list of phases has no other structure of this formula, so none was compared.", "r²SCAN puts the magnetic metals Cr, Fe and Co too low in energy beside many of their compounds, so one that has been made can seem unstable, most of all where that element is among its competing phases. In our tests, the formation energies of CoSb, Co₂P, Zr₂Co, HfCo₂, FeGe, FeSi and Cr₃Si lay about 0.1 to 0.2 eV per atom above measured ones, but those of Pt's alloys with Cr or Fe (CrPt₃, FePt, FePt₃ and Fe₃Pt) lay about as far below.", "r²SCAN can give a metal moments that are too large, or that the real one lacks, and can choose the wrong order."], "values": {"formation_energy_eV_per_atom": -0.593, "energy_above_hull_meV_per_atom": 0, "cohesive_energy_eV_per_atom": 5.04, "band_gap_eV": 0.0, "states_at_fermi_level_per_eV_per_atom": 0.37, "unenhanced_sommerfeld_coefficient_mJ_per_K2_per_mol_of_atoms": 0.88, "density_g_per_cm3": 7.85, "volume_Å3_per_atom": 11.18, "magnetic_order": "ferromagnetic", "kind_of_order_is_decided_in_this_method": true, "net_moment_μB_per_formula_unit": 9.79, "dimensions_of_bonding": 3, "is_polar": false, "nearest_neighbours_Å": {"Co–P": 2.12, "Nb–P": 2.72}, "neighbours": {"Nb1 and Nb2": "6 P at 2.72 Å, 12 Co at 2.83 to 3.34 Å and 2 Nb at 3.50 Å [NbP₆ trigonal prism]", "Co1 and Co3": "4 P at 2.13 to 2.30 Å, 5 Co at 2.46 to 2.64 Å and 3 Nb at 2.83 to 3.15 Å [CoP₄ tetrahedron, angles 99 to 113°]", "Co2": "4 P (1 at 2.12, 1 at 2.19 and 2 at 2.22 Å), 7 Co at 2.46 to 2.63 Å and 1 Nb at 2.97 Å [CoP₄ tetrahedron, angles 98 to 115°]", "Co4": "5 P (1 at 2.25, 2 at 2.43 and 2 at 2.47 Å) and 7 Co at 2.60 to 2.64 Å", "P1": "9 Co (3 at 2.12 and 6 at 2.47 Å)", "P2 and P3": "7 Co at 2.13 to 2.43 Å and 2 Nb at 2.72 Å"}, "lowest_mixture_of_other_formulas": [{"formula": "Co2P", "space_group": "Fm-3m", "share_of_atoms": 0.571, "formation_energy_eV_per_atom": -0.455, "structure_is_by_analogy": true}, {"formula": "Nb2Co4P3", "space_group": "P-62m", "share_of_atoms": 0.429, "formation_energy_eV_per_atom": -0.742, "structure_is_from": "the Materials Project"}], "energy_above_that_mixture_meV_per_atom": -15}, "structure": {"cell": {"a": 8.804, "c": 3.498}, "sites": [["Nb", "1a", 0, 0, 0], ["Nb", "1d", "1/3", "2/3", 0.5], ["Co", "3j", 0.1013, 0.3981, 0], ["Co", "3j", 0.3895, 0.2132, 0], ["Co", "3k", 0.0541, 0.7721, 0.5], ["Co", "3k", 0.5366, 0.1047, 0.5], ["P", "1e", "2/3", "1/3", 0], ["P", "3j", 0.081, 0.6296, 0], ["P", "3k", 0.2561, 0.0437, 0.5]], "relaxed_in": "r²SCAN", "before_relaxation": {"source": "a calculated one from the Materials Project", "space_group": "P-6", "cell": {"a": 8.812, "c": 3.502}, "sites": [["Nb", "1a", 0, 0, 0], ["Nb", "1d", "1/3", "2/3", 0.5], ["Co", "3j", 0.1008, 0.3981, 0], ["Co", "3j", 0.3894, 0.213, 0], ["Co", "3k", 0.0539, 0.772, 0.5], ["Co", "3k", 0.5378, 0.1063, 0.5], ["P", "1e", "2/3", "1/3", 0], ["P", "3j", 0.0808, 0.6301, 0], ["P", "3k", 0.2567, 0.0438, 0.5]]}}, "notes_on_the_results": {"notes": ["The formation energy is relative to bcc Nb, ferromagnetic fcc Co (lower in r²SCAN than its usual form) and black P (measured enthalpies start from red P or else from white P, which lies higher).", "The Co₂P in the mixture lies 50 meV per atom below a measured form, which is in space group Pnma (COD 9009202).", "The relaxed crystal is itself among the listed phases, one from the Materials Project, and the Materials Project or the COD lists a sample in its space group."]}, "run_times": {"relaxation_and_ground_state": ["r²SCAN single point, 2 runs (21 atoms): 20 s (160 k-points, light settings) and 44 s (63 k-points, spin-polarised) on 4 vCPUs (AMD EPYC).", "r²SCAN single point, 9 runs (spin-polarised): from 17 s (21 atoms, 160 k-points, light settings) to 1.9 min (42 atoms, 192 k-points) on 16 vCPUs (AMD EPYC), summing to 9.8 min.", "r²SCAN relaxation, 3 runs (spin-polarised): from 53 s to 2.5 min (both of those: 21 atoms, 275 k-points, 6 steps) on 16 vCPUs (AMD EPYC), summing to 5.3 min.", "r²SCAN single point, 10 runs (21 atoms, 160 k-points, spin-polarised, light settings): 39 s to 16 min each on 16 vCPUs (AMD EPYC), summing to 35 min.", "r²SCAN single point with band energies, 2 runs (21 atoms, 504 k-points, spin-polarised): 59 s (bands at 36 k-points) and 95 s (bands at 144 k-points) on 16 vCPUs (AMD EPYC).", "Together these used 14 vCPU-hours."]}}